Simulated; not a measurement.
{"fragment": "MoO2Br2", "formula": "MoO2Br2", "covered_by": "NH*, 8 in the cell, or 7.1 a nm²", "face": "Mo(110)", "about": "Part of a network of reactions for the thermal atomic layer deposition of Mo on itself. The slab was cut from the crystal at rev-vdW-DF2's lattice (a = 3.149 Å), and is 6.7 Å thick, with its lowest 50% of atoms held. In rev-vdW-DF2's tests of this slab with Cl, CO and an adatom, a finer k-mesh than the energies' moved an energy of adsorption by up to 0.03 eV (1.5%), a wider cell (where the site was the same) by 0.02 eV (0.8%), and more held layers by 0.02 eV (0.9%), where the percentages are of those energies' mean size. ", "method": "Plane-wave PAW DFT in our DFT code. rev-vdW-DF2 made the structures and vibrations, from starts that learned potentials proposed, and r²SCAN+rVV10, optB88-vdW and RPBE are single points on those structures. optB88-vdW is close kin to rev-vdW-DF2, so their agreement shows little. RPBE has no dispersion, so it binds large fragments too weakly, to the slab and to each other. A star marks what is adsorbed. Energies are electronic, with no zero-point energy unless they say so. PET-MAD ran with D3 dispersion. The slab is Mo64, with its lowest 32 atoms held, in a cell of 1.12 nm² by 22.5 Å, with a dipole correction. Its k-mesh is 2×2 shifted for structures and 3×3 for energies, which are extrapolated from a Gaussian smearing of 0.2 eV. Each energy had a search for lower electronic states. rev-vdW-DF2's also tested for a magnet, and the other methods have spin only where it found one. In a bond or a structure the slab's atoms are marked (s) and the layer's (l), and z is from the slab's highest atom under the layer alone. Atoms count as bonded within 1.22 times the sum of their covalent radii plus 0.1 Å, and hollows of different stacking aren't told apart. Wavenumbers are with the slab held still, so by the reduced mass the stretch of a bond to one of its atoms is too low, by up to about half where that atom is much the lighter. The layer is held still too, so the stretch of a heavy atom's bond to one of its light atoms can be several times too low. The layer's copies are spectators, and whatever the equation names is added to them. Every structure has that same count, which stay whole on the slab but are arranged anew, and its energy is taken against the layer alone, as its own search arranged it, which needn't be the lowest way. What is added can squeeze the spectators into the rest of a small cell, which can cost more than on a wide face at this coverage. Only a metal atom that is added, bare or in a complex, may bond to spectators, and not if one of its ligands is their like. Any other bond to one counts as another species, and so as another step. Whether such a layer would form, or last at a process's temperature, isn't tested here.", "the_layer_alone_in_rev-vdW-DF2": {"copies_by_their_bonds": {"N to 3 Mo": 6, "N to 4 Mo": 2}}, "known_errors": ["Against 9 binding energies of H, O and small molecules on Ru, Rh and Ir, derived from measurements, the mean absolute error was 0.33 eV (29% of the mean size) in rev-vdW-DF2, 0.49 (43%) in r²SCAN+rVV10, 0.33 (29%) in optB88-vdW and 0.29 (25%) in RPBE. In rev-vdW-DF2, all of them were too strong. RPBE's error is mostly that of NH₃ and two alkanes, which it binds too weakly or not at all. In rev-vdW-DF2, 7 differences between them of over 0.2 eV (0.61 on average) were 25% off, and 100% had the right sign. So rev-vdW-DF2 missed our pass mark (0.2 eV and 25%, with differences under 50% off and 85% right in sign). Trends between faces are barely tested. No measured case had a halogen, a precursor or a large ligand, or was on Mo or a compound.", "In all 26 whole reactions that were checked against tabulated enthalpies (of metal halides, carbonyls and RuO₄), all four methods put the way from the gaseous precursor to the film too far uphill, by a mean 1.6 to 1.9 eV a molecule (47% to 57% of the mean size). Their spread doesn't show this error, and how it's shared among the steps is unknown.", "That check is of clean faces. Among spectators only two values were checked, water's binding among O on Ru and CO's barrier to burning among O on Rh (with 0.44 of a layer, against the measured 0.5), and the mean absolute error was 0.18 eV (20% of the mean size) in rev-vdW-DF2, 0.33 (37%) in r²SCAN+rVV10, 0.18 (21%) in optB88-vdW and 0.27 (30%) in RPBE. These are too few for a pass.", "A lower arrangement may exist. A fragment that is no step's reactant has seldom had such a start.", "Of 161 random states and tops on covered faces, a search twice as long from another seed found one lower by over 0.1 eV for 29 (18%), by 1.12 eV at most, and only a higher one for 25. It found one for 1 of the 2 that had none.", "In 14 random cases with no spin in the narrower cells, VASP's r²SCAN+rVV10 gave the saddles' heights over their two ends within 0.008 eV of this program's on average (1.0% of their mean size), and 0.04 eV at worst."], "search": "The learned potential PET-MAD relaxed 56 starts, and then 32 changes to the lowest. The starts brought the free molecule down onto the layer or into a hole in it, or took its poses from the clean face, so a lower form may lie behind a barrier. Some were set aside, as it broke up (5 starts). Another learned potential relaxed the lowest again. DFT relaxed 5 of the proposed structures.", "reaction": "MoO2Br2(g) → MoO2Br2*", "its_energy_eV": {"covered": {"rev-vdW-DF2": -4.81, "r²SCAN+rVV10": -5.34, "optB88-vdW": -4.76, "RPBE": -2.57, "range": "2.77 eV, 63% of their mean size (0.58 eV without RPBE)", "signs": "agree"}, "clean": {"rev-vdW-DF2": -5.44, "r²SCAN+rVV10": -6.05, "optB88-vdW": -5.37, "RPBE": -3.3}}, "rise_from_the_clean_face_eV": {"rev-vdW-DF2": 0.62, "r²SCAN+rVV10": 0.7, "optB88-vdW": 0.61, "RPBE": 0.73, "range": "0.12 eV, 18% of their mean size (0.09 eV without RPBE)", "signs": "agree"}, "entrance": "PET-MAD pressed the molecule through the layer onto the slab and lifted it off in several ways, and DFT relaxed only the highest point of the lowest one or two, with the height of its centre held and springs that keep its bonds from stretching far, which can raise it. A point whose layer then moved by over 0.8 Å is passed over, so the easiest way in may be lower. It lay 4.5 Å from the slab, and at -0.74 eV against the free molecule in rev-vdW-DF2. So no clear barrier over the gas was seen, but the potential may hide one further in.", "in_rev-vdW-DF2": {"bonded": "Mo to 4 Mo; Br to 2 Mo; O to 3 Mo (×2)", "bonded_on_the_clean_face": "Mo to 4 Mo; Br to 3 Mo; Br to 2 Mo; O to 2 Mo; O to 3 Mo", "bonds_to_the_slab_Å": {"Mo1–Mo(s)": [2.4, 2.59, 2.94, 3.22], "Br2–Mo(s)": [2.77, 2.8], "O4–Mo(s)": [2.08, 2.1, 2.24], "O5–Mo(s)": [2.1, 2.13, 2.16]}, "own_bonds_Å": {"Mo1–Br2": 2.65, "Mo1–Br3": 2.51, "Mo1–O4": 2.12, "Mo1–O5": 2.15}, "bader_charge_e": -2.28, "bader_charges_e": {"Mo1": 0.97, "Br2": -0.51, "Br3": -0.57, "O4": -1.09, "O5": -1.08}, "work_function_eV": {"the_layer_alone": 3.26, "with_it": 4.2}, "wavenumbers_cm-1": "41 49 72 107 113 124 177 202 260 329 365 391 418 447 488", "to_the_nearest_spectators_Å": ["O5–N(l) 2.82", "O4–N(l) 3.02", "Br3–H(l) 3.13"], "structure_Å": "Mo1 0.00 0.00 1.78; Br2 0.92 -2.44 2.27; Br3 1.31 1.26 3.51; O4 -1.70 -1.15 1.28; O5 -1.14 1.75 1.29; Mo(s) -0.54 -2.19 -0.11; Mo(s) -1.62 0.31 -0.22; Mo(s) 0.19 2.59 -0.12; Mo(s) 1.29 0.23 -0.23; Mo(s) 2.30 -2.32 -0.13; Mo(s) -3.31 -2.08 0.02; Mo(s) -2.48 2.85 -0.01; N(l) -3.95 2.02 1.24; N(l) -4.72 -1.03 1.21; H(l) 4.01 2.13 2.18"}, "doubts": ["Some of these results are doubtful; see the notes after them."], "notes_on_the_results": {"doubts": ["On PET-MAD 97 of 112 starts of MoO2Br2* on the clean face broke up, so it may split as it lands. Its state is only the lowest that stayed whole."]}, "run_times": ["a search for a fragment's layers with the learned potential PET-MAD (100 atoms): 1,037 s on 16 vCPUs (AMD EPYC).", "anneals by molecular dynamics, and relaxations with a learned potential, and not DFT (80 atoms): 88 s on one shared H100.", "relaxations with a learned potential, and not DFT, 2 runs (80 to 85 atoms): 1 to 2 s each on one shared H100.", "rev-vdW-DF2 relaxation of a slab in our DFT code, 10 runs (80 to 85 atoms): 45 to 403 s each on 16 vCPUs (AMD EPYC, Intel Xeon).", "rev-vdW-DF2 single point on a slab in our DFT code, with a search for lower electronic states, 6 runs (80 to 85 atoms): 21 to 710 s each on 16 vCPUs (AMD EPYC).", "a search for a fragment's poses with the learned potential PET-MAD (69 atoms): 492 s on 16 vCPUs (AMD EPYC).", "a search for a fragment's poses among spectators with the learned potential PET-MAD (85 atoms): 653 s on 16 vCPUs (AMD EPYC).", "r²SCAN+rVV10 single point on a slab in our DFT code, with a search for lower electronic states, 4 runs (80 to 85 atoms): 140 to 1,068 s each on 16 vCPUs (AMD EPYC, Intel Xeon).", "optB88-vdW single point on a slab in our DFT code, with a search for lower electronic states, 4 runs (80 to 85 atoms): 39 to 297 s each on 16 vCPUs (AMD EPYC).", "RPBE single point on a slab in our DFT code, with a search for lower electronic states, 4 runs (80 to 85 atoms): 36 to 366 s each on 16 vCPUs (AMD EPYC).", "rev-vdW-DF2 force constants of an adsorbate by finite differences in our DFT code (85 atoms): 568 s on 16 vCPUs (Intel Xeon).", "rev-vdW-DF2 relaxation with a molecule's height held in our DFT code, with the learned potential PET-MAD choosing the steps, 2 runs (85 atoms): 489 to 530 s each on 16 vCPUs (AMD EPYC, Intel Xeon)."]}